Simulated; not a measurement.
{"title": "Co-reactant's ligand exchange, on α-cristobalite SiO₂(101) with 4.9 single silanols per nm²: first WF₆ binds at O–H and loses F as HF; and in this step H₂O replaces the grafted group's F with OH, releasing HF, helped by one H₂O from the gas, which passes the proton on", "sort": "co-reactant's ligand exchange", "process": "Steps of this sort occur in a co-reactant's half-cycle of atomic layer deposition. These molecules and this surface are one of many combinations that were calculated for comparison, and need not be a working process.", "equation": "O–WF₅* + H₂O + H₂O → O–WF₄(OH)* + HF + H₂O", "notation": "A star marks what is bound to the surface. The atoms before a grafted atom count the surface's hydrogens that its ligands have taken, and it may be bonded to more. Energies from the gas include the helping molecule's own adsorption.", "surface": "α-cristobalite SiO₂(101) with 4.9 single silanols per nm², carrying the product of O–H* + WF₆ → O–WF₅* + HF. Its W atom is bonded to one O of the face's own", "molecules": ["WF₆, tungsten hexafluoride", "H₂O, water", "HF, hydrogen fluoride"], "series": [{"series": "on α-cristobalite SiO₂(101) with 4.9 single silanols per nm²: first MF₆ binds at O–H and loses F as HF; and in this step H₂O replaces the grafted group's F with OH, releasing HF, helped by one H₂O from the gas, which passes the proton on", "what_changes": "the central atom M", "here": "W"}, {"series": "on α-cristobalite SiO₂(101) with 4.9 single silanols per nm²: first WL₆ binds at O–H and loses L as HL; and in this step H₂O replaces the grafted group's L with OH, releasing HL, helped by one H₂O from the gas, which passes the proton on", "what_changes": "the ligand L", "here": "F"}, {"series": "on α-cristobalite SiO₂(101) with 4.9 single silanols per nm²: first WF₆ binds at O–H and loses F as HF; and in this step H₂O replaces the grafted group's F with OH, releasing HF, with or without a helper, whose own adsorption counts in energies from the gas", "what_changes": "the helping molecule", "here": "one H₂O from the gas, which passes the proton on"}], "method": {"slab": "The slab was cut from the bulk crystal, with two sheets of tetrahedra. Its lowest layers are held at the bulk's places, and their cut bonds are capped with H. Its top was annealed with the learned potential PET-MAD-S 1.6, and r²SCAN+rVV10 then chose among several forms. The cell has r²SCAN+rVV10's own lattice constants. For this record DFT relaxed all but the 40 held atoms of the slab's 117 (WSi₃₂H₁₅O₆₄F₅), in a periodic cell of 12.86 by 12.86 Å at 99° (1.63 nm²) that is 27.5 Å high.", "dft": "Plane-wave PAW DFT in our DFT code, with a cutoff of 570 eV (around which the plane waves fade out), the Γ point alone, Gaussian smearing of 0.01 eV and a dipole correction. Each gas is one molecule in a box, at the same cutoff. Structures were converged on r²SCAN+rVV10's own forces, to 0.03 eV/Å unless a doubt says otherwise, by our optimiser, in which a learned potential only chooses the next point. Each energy is then a single point with a search for lower electronic states, magnetic ones included. The values in HSE06-D3(BJ), rev-vdW-DF2, RPBE and ωB97M-V are such single points on r²SCAN+rVV10's structures, and not those methods' own minima or saddles. RPBE has no dispersion term, so can put a state that dispersion binds, as it does a large adsorbed molecule, far too high.", "search": "Paths were searched with the potential PET-MAD (PET-MAD-S 1.6, learned from r²SCAN without spin), with D3(BJ) added. From 4 choices of reacting atoms it relaxed 288 poses with the bonds half made, tried to climb from 40 of them to saddles, and drove the bonds from 20 other starts, and found 15 paths, repeats included. A second learned potential made 188 further searches for saddles and relaxed 200 poses of the adsorbed gas. 8 of the lowest paths were then tried in DFT. The record gives one that runs downhill from the gas if there is one, and otherwise the lowest, preferring those without side reactions. Each saddle has a negative curvature in DFT, and was followed down on both sides. A lower path, or another reaction altogether, may exist. Any barrier between the gas and the path's start wasn't searched for in DFT.", "zero_point_terms": "They are harmonic, from the vibrations of 13 atoms at and around the reacting bonds, with all the others held. Each is for r²SCAN+rVV10's own states, and needn't suit a method whose value is between others.", "warnings": "The optimiser's points go through the program's interface for dynamics, which can warn of a trajectory's energy whenever the search jumps to an unrelated structure. A real change of electronic state at a given structure shows against its single point, and is then listed as a doubt."}, "known_errors": ["This sort of step missed our check against measurements. Against 4 measured apparent activation energies, of silanes with silica's OH and of water with Al–CH₃, with zero-point terms added, r²SCAN+rVV10 was off by 0.27 eV on average (31% of their mean size), and too low in 2. On the same structures the error was 0.26 eV (30%) in HSE06-D3(BJ), 0.28 eV (33%) in rev-vdW-DF2, 0.48 eV (56%) in RPBE. Of 5 differences over 0.3 eV between those cases, r²SCAN+rVV10 had the right sign in 3, and was off by 0.45 eV (55%) on average. One reference was measured in supercritical CO₂, and one is our slope through two measured rates. No barrier of a metal precursor, or on a nitride, was checked. As a rough test of energies, one molecule's ligand exchanges in r²SCAN+rVV10 released this share of a whole cycle's measured heat, which includes the film's condensation: 72% for Al₂O₃.", "In 97 random steps of this kind, searched with one potential, a second search with twice the tries found a path more than 0.1 eV lower, or one with no barrier, in 16, where barriers averaged 0.9 eV. Three slower ones hadn't ended, and neither search can find a mechanism that wasn't among its routes.", "On our structures, mostly of non-metals, VASP's single points repeated 133 of r²SCAN+rVV10's barriers to 0.008 eV on average (1% of their mean size), and 159 reaction energies to 0.012 eV (1%). A finer k-mesh moved such values by under 0.01 eV on average (under 1%), and by 0.17 eV at most.", "Energies are electronic ones, extrapolated to no smearing, with no zero-point, thermal or entropy terms and no spin–orbit coupling. They hold for this slab and coverage, and the slab's size wasn't varied for this case."], "reacting_bonds": {"site_and_mechanism": "at the grafted W, with H₂O passing the proton on", "bonds_to_form": ["H119–O121", "H122–F114", "W112–O118"], "bonds_to_break": ["O121–H122", "O118–H119"], "bonds_free_to_break_or_stay": ["W112–F114"]}, "outcome": "Two saddles were found on the path. The path's largest rise is from the adsorbed complex to the products apart.", "values": [{"quantity": "barrier", "definition": "The energy of saddle 2 less that of the adsorbed complex. It's the path's largest rise from a minimum to a later saddle. The path itself starts 0.34 eV above the latter, and no barrier between those two was calculated. In RPBE, another of the path's saddles or minima gives a larger value, which is the one given.", "eV": {"r²SCAN+rVV10": 0.82, "HSE06-D3(BJ)": 0.98, "rev-vdW-DF2": 0.88, "RPBE": 1.32, "ωB97M-V": 0.88}, "agreement": "The slab's 4 methods with dispersion span 0.16 eV, or 20% of r²SCAN+rVV10's value.", "zero_point_term_to_add_eV": {"r²SCAN+rVV10": -0.04}}, {"quantity": "saddle's energy from the gas", "definition": "The energy of saddle 2 less that of the reactants apart. It's negative where the saddle lies below the gas's level. In RPBE, another of the path's saddles or minima gives a larger value, which is the one given.", "eV": {"r²SCAN+rVV10": -0.59, "HSE06-D3(BJ)": -0.4, "rev-vdW-DF2": -0.44, "RPBE": 0.58, "ωB97M-V": -0.41}, "agreement": "The slab's 4 methods with dispersion agree on the sign, and span 0.19 eV, or 32% of r²SCAN+rVV10's value. RPBE, without dispersion, has the opposite sign to r²SCAN+rVV10.", "zero_point_term_to_add_eV": {"r²SCAN+rVV10": 0.18}}, {"quantity": "reverse barrier", "definition": "The energy of saddle 2 less that of the path's end. It's the largest such rise on the way back from the path's end. In RPBE, another of the path's saddles or minima gives a larger value, which is the one given.", "eV": {"r²SCAN+rVV10": 0.78, "HSE06-D3(BJ)": 0.95, "rev-vdW-DF2": 0.87, "RPBE": 1.21, "ωB97M-V": 0.78}, "agreement": "The slab's 4 methods with dispersion span 0.17 eV, or 22% of r²SCAN+rVV10's value.", "zero_point_term_to_add_eV": {"r²SCAN+rVV10": 0.02}}, {"quantity": "largest rise", "definition": "Each method's own largest rise from one state to a later one, between the reactants and the products, among the states that it calculated. In r²SCAN+rVV10 it's from the adsorbed complex to the products apart.", "eV": {"r²SCAN+rVV10": 1.48, "HSE06-D3(BJ)": 1.39, "rev-vdW-DF2": 1.38, "RPBE": 1.32, "ωB97M-V": 1.36}, "agreement": "The slab's 4 methods with dispersion span 0.12 eV, or 8% of r²SCAN+rVV10's value.", "zero_point_term_to_add_eV": {"r²SCAN+rVV10": -0.23}}, {"quantity": "adsorption energy", "definition": "The energy of the adsorbed complex less that of the reactants apart. It's negative where the gas binds, before it reacts. Only places near the reacting sites were searched.", "eV": {"r²SCAN+rVV10": -1.41, "HSE06-D3(BJ)": -1.38, "rev-vdW-DF2": -1.31, "RPBE": -0.74, "ωB97M-V": -1.29}, "agreement": "The slab's 4 methods with dispersion agree on the sign, and span 0.12 eV, or 9% of r²SCAN+rVV10's value. RPBE, without dispersion, has the same sign as r²SCAN+rVV10.", "zero_point_term_to_add_eV": {"r²SCAN+rVV10": 0.21}}, {"quantity": "reaction energy", "definition": "The energy of the products apart less that of the reactants apart. It's negative where the step releases energy. The surface after was relaxed from this path's end, and may not be in its lowest form.", "eV": {"r²SCAN+rVV10": 0.07, "HSE06-D3(BJ)": 0.01, "rev-vdW-DF2": 0.06, "RPBE": 0.23, "ωB97M-V": 0.07}, "agreement": "The slab's 4 methods with dispersion agree on the sign, and span 0.06 eV. RPBE, without dispersion, has the same sign as r²SCAN+rVV10.", "zero_point_term_to_add_eV": {"r²SCAN+rVV10": -0.02}}, {"quantity": "reaction energy to the lowest product found", "definition": "The same equation's energy, to the lowest product of a separate search over sites and conformers, which a learned potential proposed and DFT relaxed. No path to that product was calculated. This case's series take this value. Its route or site, before it relaxed: at the grafted W, with H₂O passing the proton on. In it W112 is bonded to O118, F114, F113, O105, F115 and F117; O118 is bonded to H120 and W112.", "eV": {"r²SCAN+rVV10": -0.03, "HSE06-D3(BJ)": -0.1, "rev-vdW-DF2": -0.04, "RPBE": 0.2, "ωB97M-V": -0.05}, "agreement": "The slab's 4 methods with dispersion agree on the sign, and span 0.07 eV."}, {"quantity": "reaction energy before anything leaves", "definition": "The energy of the path's end less that of the reactants apart.", "eV": {"r²SCAN+rVV10": -1.37, "HSE06-D3(BJ)": -1.35, "rev-vdW-DF2": -1.31, "RPBE": -0.63, "ωB97M-V": -1.2}, "agreement": "The slab's 4 methods with dispersion agree on the sign, and span 0.17 eV, or 12% of r²SCAN+rVV10's value. RPBE, without dispersion, has the same sign as r²SCAN+rVV10.", "zero_point_term_to_add_eV": {"r²SCAN+rVV10": 0.15}}, {"quantity": "desorption energy of what leaves", "definition": "The energy of the products apart less that of the path's end. It includes the surface's relaxation afterwards, and no barrier to it was searched for.", "eV": {"r²SCAN+rVV10": 1.44, "HSE06-D3(BJ)": 1.36, "rev-vdW-DF2": 1.37, "RPBE": 0.87, "ωB97M-V": 1.27}, "agreement": "The slab's 4 methods with dispersion agree on the sign, and span 0.17 eV, or 12% of r²SCAN+rVV10's value. RPBE, without dispersion, has the same sign as r²SCAN+rVV10.", "zero_point_term_to_add_eV": {"r²SCAN+rVV10": -0.17}}], "rate_constants": {"about": "log₁₀ of rates in s⁻¹ over one saddle at one site, by harmonic transition-state theory. Each takes its method's energies, and r²SCAN+rVV10's quantum vibrations of the atoms that the zero-point terms cover, with those under 50 cm⁻¹ raised to that. The spread is that of the methods with dispersion. It isn't the whole error, since tunnelling, other paths, anharmonic motion and the other atoms' entropy are left out. None is given where a barrier is too low for the theory, or from a molecule that the method binds by under 3kT. They haven't been checked against measurements, and aren't rates of growth or etching.", "tables": [{"of": "From the adsorbed complex over saddle 2. The molecule can desorb instead, so this doesn't rank gases by how readily they react. In RPBE another saddle or minimum gives a larger rise, so there the step is probably slower. The products lie above this saddle, so the whole step can be far slower.", "rates": [{"celsius": 100, "log10_per_second": {"r²SCAN+rVV10": 1.4, "HSE06-D3(BJ)": -0.7, "rev-vdW-DF2": 0.7, "RPBE": -1.9, "ωB97M-V": 0.6}, "spread_in_decades": 2.1}, {"celsius": 200, "log10_per_second": {"r²SCAN+rVV10": 3.5, "HSE06-D3(BJ)": 1.9, "rev-vdW-DF2": 3.0, "RPBE": 0.9, "ωB97M-V": 3.0}, "spread_in_decades": 1.6}, {"celsius": 300, "log10_per_second": {"r²SCAN+rVV10": 4.9, "HSE06-D3(BJ)": 3.6, "rev-vdW-DF2": 4.5, "RPBE": 2.8, "ωB97M-V": 4.5}, "spread_in_decades": 1.3}, {"celsius": 400, "log10_per_second": {"r²SCAN+rVV10": 5.9, "HSE06-D3(BJ)": 4.8, "rev-vdW-DF2": 5.5, "RPBE": 4.1, "ωB97M-V": 5.5}, "spread_in_decades": 1.1}]}, {"of": "Backwards from the path's end over saddle 2. The molecule can desorb instead, so this doesn't rank gases by how readily they react. In RPBE another saddle or minimum gives a larger rise, so there the step is probably slower.", "rates": [{"celsius": 100, "log10_per_second": {"r²SCAN+rVV10": 1.6, "HSE06-D3(BJ)": -0.6, "rev-vdW-DF2": 0.4, "RPBE": -0.8, "ωB97M-V": 1.6}, "spread_in_decades": 2.2}, {"celsius": 200, "log10_per_second": {"r²SCAN+rVV10": 4.0, "HSE06-D3(BJ)": 2.2, "rev-vdW-DF2": 3.0, "RPBE": 2.1, "ωB97M-V": 3.9}, "spread_in_decades": 1.8}, {"celsius": 300, "log10_per_second": {"r²SCAN+rVV10": 5.5, "HSE06-D3(BJ)": 4.1, "rev-vdW-DF2": 4.7, "RPBE": 3.9, "ωB97M-V": 5.5}, "spread_in_decades": 1.4}, {"celsius": 400, "log10_per_second": {"r²SCAN+rVV10": 6.6, "HSE06-D3(BJ)": 5.4, "rev-vdW-DF2": 6.0, "RPBE": 5.3, "ωB97M-V": 6.6}, "spread_in_decades": 1.2}]}]}, "notes": ["Where two minima follow each other on the path, the saddle between them wasn't located. They can differ in conformation or in bonding.", "HSE06-D3(BJ)'s values are less sure, since the program warned of saddle 2 (dispersion reference change)."], "states": {"about": "All of these are r²SCAN+rVV10's, unless a key names another method. An atom's number is its place in the cell, and a bonded neighbour is any atom within about 1.3 times the sum of the covalent radii, which at a saddle can be a mere contact. Energies count from the surface before the step, with any arriving gas far away. An imaginary wavenumber is from DFT's curvature along a direction that the optimiser's model gave, so its size is a lower limit. Stiff vibrations are the harmonic ones above 1300 cm⁻¹, of the atoms around the reacting bonds alone. A slab's gap and edges are those of the whole thin slab at its k-points, surface states and underside included, so they aren't the material's own. Where a molecule has no bound empty level, its LUMO is a state of its box. The dipole is the whole cell's, and is positive where its positive end is on top.", "in_order": [{"state": "the surface before the step", "is": "a minimum", "lengths_Å": {"W112–F114": 1.84}, "bonded_neighbours_Å": {"W112": "O105 1.83, F116 1.84, F114 1.84, F113 1.85, F117 1.86, F115 1.87", "F114": "W112 1.84"}, "bader_charges_e": {"W112": 3.46, "F114": -0.59}, "gap_eV": {"r²SCAN+rVV10": 3.39, "HSE06-D3(BJ)": 4.57}, "band_edges_from_the_vacuum_eV": {"r²SCAN+rVV10": {"highest_filled": -8.51, "lowest_empty": -5.12}, "HSE06-D3(BJ)": {"highest_filled": -9.4, "lowest_empty": -4.84}}, "dipole_e_Å": -0.3}, {"state": "the first arriving gas", "is": "a molecule of H₂O", "lengths_Å": {"O118–H119": 0.96}, "stiff_vibrations_per_cm": [1642, 3810, 3912], "bonded_neighbours_Å": {"O118": "H119 0.96, H120 0.96", "H119": "O118 0.96"}, "bader_charges_e": {"O118": -1.14, "H119": 0.57}, "homo_lumo_gap_eV": {"r²SCAN+rVV10": 7.22, "HSE06-D3(BJ)": 7.97}}, {"state": "the second arriving gas", "is": "a molecule of H₂O", "lengths_Å": {"O121–H122": 0.96}, "stiff_vibrations_per_cm": [1642, 3810, 3912], "bonded_neighbours_Å": {"O121": "H122 0.96, H123 0.96", "H122": "O121 0.96"}, "bader_charges_e": {"O121": -1.14, "H122": 0.57}, "homo_lumo_gap_eV": {"r²SCAN+rVV10": 7.22, "HSE06-D3(BJ)": 7.97}}, {"state": "the adsorbed complex", "is": "a minimum off the path, the lowest that was found with the gas whole, which may lie at another site", "energy_eV": -1.41, "lengths_Å": {"H119–O121": 3.79, "O121–H122": 0.96, "O118–H119": 0.96, "O118–H104": 1.71, "H120–O106": 1.75}, "stiff_vibrations_per_cm": [1652, 1658, 3431, 3606, 3826, 3853], "bonded_neighbours_Å": {"H104": "O100 0.98", "O106": "H109 0.97, Si82 1.63", "O118": "H119 0.96, H120 0.98", "H119": "O118 0.96", "H120": "O118 0.98", "O121": "H122 0.96, H123 0.97", "H122": "O121 0.96"}, "bader_charges_e": {"H104": 0.66, "O106": -1.46, "O118": -1.21, "H119": 0.6, "H120": 0.65, "O121": -1.2, "H122": 0.59, "sum over the atoms from the gas": 0.05}, "gap_eV": {"r²SCAN+rVV10": 2.73, "HSE06-D3(BJ)": 3.96}, "dipole_e_Å": 0.05}, {"state": "the path's start", "is": "a minimum", "energy_eV": -1.07, "lengths_Å": {"H119–O121": 1.4, "H122–F114": 2.34, "W112–O118": 2.1, "O121–H122": 0.96, "O118–H119": 1.06, "W112–F114": 1.91}}, {"state": "saddle 1", "is": "a saddle", "energy_eV": -0.65, "lengths_Å": {"H119–O121": 0.96, "H122–F114": 1.26, "W112–O118": 1.92, "O121–H122": 1.08, "O118–H119": 3.81, "W112–F114": 2.05}, "angles_deg": {"H122–O121–H119": 120, "O118–H119–O121": 33, "O121–H122–F114": 174, "W112–F114–H122": 124, "H119–O118–W112": 106, "F114–W112–O118": 70}, "imaginary_wavenumber_per_cm": 432, "stiff_vibrations_per_cm": [1469, 1629, 1998, 2685, 3791, 3897], "bonded_neighbours_Å": {"W112": "F113 1.85, F117 1.88, F115 1.89, F116 1.99, F114 2.05, O105 1.88, O118 1.92", "F114": "H122 1.26, W112 2.05", "O118": "H120 0.96, W112 1.92", "H119": "O121 0.96", "O121": "H119 0.96, H123 1.02, H122 1.08", "H122": "O121 1.08, F114 1.26"}, "bader_charges_e": {"W112": 3.4, "F114": -0.7, "O118": -1.08, "H119": 0.65, "O121": -1.26, "H122": 0.72}, "gap_eV": {"r²SCAN+rVV10": 4.05, "HSE06-D3(BJ)": 5.29}, "dipole_e_Å": -0.24}, {"state": "intermediate 1", "is": "a minimum", "energy_eV": -0.96, "lengths_Å": {"H119–O121": 1.03, "H122–F114": 1.47, "W112–O118": 1.91, "O121–H122": 1.02, "O118–H119": 4.34, "W112–F114": 1.98}}, {"state": "intermediate 2", "is": "a minimum", "energy_eV": -0.89, "lengths_Å": {"H119–O121": 0.98, "H122–F114": 1.36, "W112–O118": 1.91, "O121–H122": 1.05, "O118–H119": 4.16, "W112–F114": 2.01}}, {"state": "saddle 2", "is": "a saddle", "energy_eV": -0.59, "lengths_Å": {"H119–O121": 0.96, "H122–F114": 1.03, "W112–O118": 1.88, "O121–H122": 1.36, "O118–H119": 3.99, "W112–F114": 2.68}, "angles_deg": {"H122–O121–H119": 114, "O118–H119–O121": 14, "O121–H122–F114": 177, "W112–F114–H122": 118, "H119–O118–W112": 117, "F114–W112–O118": 63}, "imaginary_wavenumber_per_cm": 86, "stiff_vibrations_per_cm": [1359, 1664, 2160, 3409, 3786, 3809], "bonded_neighbours_Å": {"W112": "F113 1.85, F117 1.86, F115 1.88, F116 1.89, O105 1.86, O118 1.88", "F114": "H122 1.03", "O118": "H120 0.96, W112 1.88", "H119": "O121 0.96", "O121": "H119 0.96, H123 0.98", "H122": "F114 1.03"}, "bader_charges_e": {"W112": 3.39, "F114": -0.77, "O118": -1.08, "H119": 0.61, "O121": -1.2, "H122": 0.72}, "gap_eV": {"r²SCAN+rVV10": 3.91, "HSE06-D3(BJ)": 5.12}, "dipole_e_Å": -0.38}, {"state": "the path's end", "is": "a minimum", "energy_eV": -1.37, "lengths_Å": {"H119–O121": 0.97, "H122–F114": 1.08, "W112–O118": 1.8, "O121–H122": 1.26, "O118–H119": 4.79, "W112–F114": 4.05}, "stiff_vibrations_per_cm": [1513, 1548, 1717, 2984, 3396, 3627], "bonded_neighbours_Å": {"W112": "O118 1.80, O105 1.88, F115 1.84, F113 1.86, F117 1.89, F116 1.89", "F114": "H122 1.08", "O118": "H120 1.01, W112 1.80", "H119": "O121 0.97", "O121": "H119 0.97, H123 0.98", "H122": "F114 1.08"}, "bader_charges_e": {"W112": 3.41, "F114": -0.77, "O118": -1.11, "H119": 0.64, "O121": -1.22, "H122": 0.71}, "gap_eV": {"r²SCAN+rVV10": 4.13, "HSE06-D3(BJ)": 5.33}, "dipole_e_Å": -0.42}, {"state": "the surface after the step", "is": "a minimum", "lengths_Å": {"W112–O118": 1.85}, "stiff_vibrations_per_cm": [3252], "bonded_neighbours_Å": {"W112": "F113 1.85, F116 1.86, F115 1.86, F117 1.86, O118 1.85, O105 1.86", "O118": "H120 0.99, W112 1.85"}, "bader_charges_e": {"W112": 3.42, "O118": -1.14}, "gap_eV": {"r²SCAN+rVV10": 3.9, "HSE06-D3(BJ)": 5.1}, "band_edges_from_the_vacuum_eV": {"r²SCAN+rVV10": {"highest_filled": -8.59, "lowest_empty": -4.69}, "HSE06-D3(BJ)": {"highest_filled": -9.51, "lowest_empty": -4.42}}, "dipole_e_Å": -0.45}, {"state": "the first leaving gas", "is": "a molecule of HF", "lengths_Å": {"H122–F114": 0.92}, "stiff_vibrations_per_cm": [4094], "bonded_neighbours_Å": {"F114": "H122 0.92", "H122": "F114 0.92"}, "bader_charges_e": {"F114": -0.72, "H122": 0.72}, "homo_lumo_gap_eV": {"r²SCAN+rVV10": 9.74, "HSE06-D3(BJ)": 10.74}}, {"state": "the second leaving gas", "is": "a molecule of H₂O", "lengths_Å": {"H119–O121": 0.96}, "stiff_vibrations_per_cm": [1642, 3811, 3912], "bonded_neighbours_Å": {"H119": "O121 0.96", "O121": "H119 0.96, H123 0.96"}, "bader_charges_e": {"H119": 0.57, "O121": -1.14}, "homo_lumo_gap_eV": {"r²SCAN+rVV10": 7.22, "HSE06-D3(BJ)": 7.97}}]}, "structures": {"about": "Positions in Å of the reacting groups and the atoms that hold them, with the vacuum along +z. The slab is periodic in its plane, so two bonded atoms may be printed a cell apart. The minima and saddles are r²SCAN+rVV10's.", "the path's start": "O105 4.88 11.77 14.26; W112 4.30 12.25 15.96; F113 3.65 12.70 17.64; F114 3.05 10.81 15.94; F115 6.05 12.61 16.58; F116 2.63 12.92 15.21; F117 4.57 14.05 15.56; O118 5.16 10.51 16.75; H119 4.76 9.53 16.57; H120 6.10 10.55 16.96; O121 4.18 8.29 16.28; H122 3.24 8.49 16.21; H123 4.48 8.07 15.37", "saddle 1": "O105 4.88 11.72 14.25; W112 4.36 12.27 15.98; F113 3.54 12.85 17.53; F114 2.94 10.79 16.01; F115 6.06 12.77 16.65; F116 2.67 12.87 15.12; F117 4.66 14.04 15.41; O118 5.11 10.66 16.71; H119 2.75 7.87 15.66; H120 6.02 10.81 17.00; O121 3.34 8.57 15.38; H122 3.18 9.58 15.72; H123 4.15 8.31 14.82", "saddle 2": "O105 4.95 11.68 14.26; W112 4.59 12.01 16.06; F113 3.85 12.29 17.74; F114 2.47 10.38 15.78; F115 6.35 12.02 16.72; F116 2.96 12.76 15.47; F117 5.13 13.78 15.90; O118 4.86 10.19 16.46; H119 2.23 7.60 14.96; H120 5.69 9.95 16.89; O121 2.91 8.05 15.47; H122 2.66 9.37 15.67; H123 3.74 7.99 14.95", "the path's end": "O105 4.88 11.80 14.32; W112 4.56 12.49 16.03; F113 4.35 13.39 17.64; F114 1.84 9.50 15.89; F115 6.23 11.98 16.62; F116 2.90 13.22 15.50; F117 5.25 14.11 15.36; O118 3.71 10.99 16.58; H119 2.05 6.98 14.56; H120 2.95 10.36 16.38; O121 2.65 7.40 15.21; H122 2.20 8.52 15.57; H123 3.52 7.51 14.78"}, "run_times": ["search for the lowest product with the learned potential PET-MAD and D3(BJ), 2 runs (119 to 123 atoms): 380 to 381 s each on 16 vCPUs (AMD EPYC, Intel Xeon).", "first guesses at the step's saddles with the learned potential PET-MAD and D3(BJ), 2 runs (119 to 123 atoms): 265 to 418 s each on 16 vCPUs (AMD EPYC, Intel Xeon).", "relaxations with a learned potential, and not DFT, 3 runs (117 to 123 atoms): 24 to 78 s each on one shared H100.", "checks of the proposed structures with the learned potential PET-MAD and D3(BJ), 3 runs (119 to 123 atoms): 38 to 699 s each on 8 vCPUs (AMD EPYC).", "r²SCAN+rVV10 relaxation in our DFT code, with the learned potential PET-MAD choosing the steps, 16 runs (112 to 123 atoms): 35 to 410 s each on 16 vCPUs (AMD EPYC, Intel Xeon).", "r²SCAN+rVV10 single point in our DFT code, with a search for lower electronic states, 22 runs (112 to 123 atoms): 46 to 188 s each on 16 vCPUs (AMD EPYC, Intel Xeon 6975P-C).", "r²SCAN+rVV10 relaxation of a molecule in our DFT code, with the learned potential PET-MAD choosing the steps, 4 runs (2 to 7 atoms): 17 to 19 s each on 8 vCPUs (AMD EPYC, Intel Xeon).", "r²SCAN+rVV10 single point of a molecule in our DFT code, with a search for lower electronic states, 4 runs (2 to 7 atoms): 15 to 31 s each on 8 vCPUs (AMD EPYC, Intel Xeon).", "search for the step's paths with the learned potential PET-MAD and D3(BJ) (123 atoms): 9,788 s on 16 vCPUs (Intel Xeon).", "searches for saddles and their ends with a learned potential, and not DFT, 3 runs (123 atoms): 63 to 524 s each on one shared H100.", "turning groups about their bonds, with no energies: 4 s on 4 vCPUs (AMD EPYC).", "r²SCAN+rVV10 search for saddles and their ends in our DFT code, with the learned potential PET-MAD choosing the steps (123 atoms): 2,856 s on 16 vCPUs (AMD EPYC).", "rev-vdW-DF2 single point in our DFT code, with a search for lower electronic states, 2 runs (117 to 118 atoms): 36 to 67 s each on 16 vCPUs (AMD EPYC, Intel Xeon 6975P-C).", "RPBE single point in our DFT code, with a search for lower electronic states, 2 runs (117 to 118 atoms): 53 to 98 s each on 16 vCPUs (Intel Xeon).", "HSE06-D3(BJ) single point in our DFT code, with a search for lower electronic states (118 atoms): 320 s on 16 vCPUs (Intel Xeon 6975P-C).", "ωB97M-V single point in our DFT code, with a search for lower electronic states (118 atoms): 705 s on 16 vCPUs (AMD EPYC).", "rev-vdW-DF2 single point of a molecule in our DFT code, with a search for lower electronic states, 3 runs (2 to 3 atoms): 14 to 33 s each on 8 vCPUs (AMD EPYC, Intel Xeon).", "RPBE single point of a molecule in our DFT code, with a search for lower electronic states, 3 runs (2 to 3 atoms): 11 to 19 s each on 8 vCPUs (AMD EPYC, Intel Xeon).", "HSE06-D3(BJ) single point of a molecule in our DFT code, with a search for lower electronic states, 3 runs (2 to 3 atoms): 20 to 36 s each on 8 vCPUs (AMD EPYC, Intel Xeon).", "ωB97M-V single point of a molecule in our DFT code, with a search for lower electronic states, 3 runs (2 to 3 atoms): 37 to 96 s each on 8 vCPUs (AMD EPYC, Intel Xeon).", "HSE06-D3(BJ) single point in our DFT code, with a search for lower electronic states (117 atoms): 23 s on one H100.", "ωB97M-V single point in our DFT code, with a search for lower electronic states (117 atoms): 27 s on one H100.", "rev-vdW-DF2 single points on 5 structures in our DFT code, with a search for lower electronic states (123 atoms): 491 s on 16 vCPUs (Intel Xeon).", "RPBE single points on 5 structures in our DFT code, with a search for lower electronic states (123 atoms): 440 s on 16 vCPUs (Intel Xeon).", "HSE06-D3(BJ) single points on 5 structures in our DFT code, with a search for lower electronic states (123 atoms): 74 s on one H100.", "ωB97M-V single points on 5 structures in our DFT code, with a search for lower electronic states (123 atoms): 160 s on one H100.", "r²SCAN+rVV10 force constants by finite differences in our DFT code, 6 runs (117 to 123 atoms): 477 to 1,772 s each on 16 vCPUs (AMD EPYC, Intel Xeon).", "r²SCAN+rVV10 force constants by finite differences in our DFT code, 3 runs (2 to 3 atoms): 40 to 99 s each on 8 vCPUs (AMD EPYC)."]}